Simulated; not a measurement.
{"formula": "ZnTiAs2O6", "space_group": "Cm", "property": "Raman spectrum", "method": {"name": "harmonic modes at Γ, from force constants, Born charges and Raman tensors by perturbation theory in r²SCAN, with Placzek's formula for a powder's areas at 532 nm and 300 K, off resonance", "program": "The DFT code, with our own scripts for the modes, their symmetries and their areas", "known_error": "In our tests on 40 insulators, half of 110 measured Raman lines were met within 1.4%, and nine in ten within 7%; the line of largest area was the one that is measured strongest in 8 of 10 crystals (whose spectra we took from memory), and no efficiency was set against a measured one."}, "notes": ["Strongest means of largest area. Widths aren't calculated, and a narrow line may stand taller.", "Only a few kinds of bond are examined in naming a mode's motion, so it may also stretch others.", "Polar modes are given at their transverse frequencies, with only the Raman area that is scattered within about 15 cm⁻¹ of those. Their longitudinal and oblique waves scatter at other frequencies, and are left out of the lines, the total and the shares.", "Stability away from Γ wasn't calculated.", "The remaining notes are on the crystal's structure and ground state.", "In a wide-gap oxide of Ti, V, Nb, Ta, Mo or W, the gap in r²SCAN is typically 0 to 15% below the measured edge of absorption, by our tests."], "structure": {"cell": {"a": 9.525, "b": 5.705, "c": 6.402, "beta": 128.25}, "sites": [["Zn", "2a", 0, 0, 0], ["Ti", "2a", 0.4969, 0, 0.5647], ["As", "2a", 0.1756, 0, 0.5988], ["As", "2a", 0.6842, 0, 0.0921], ["O", "2a", 0.2411, 0, 0.385], ["O", "2a", 0.7604, 0, 0.8926], ["O", "4b", 0.0221, 0.2413, 0.4169], ["O", "4b", 0.0245, 0.2829, 0.8618]], "relaxed_in": "r²SCAN", "starting_structure": "a calculated one from the Alexandria database"}, "values": {"lines_allowed_by_symmetry": 27, "strongest_line_cm-1": 809, "strongest_line_percent_of_area": 19, "strongest_line_efficiency_1e-9_per_cm_per_sr": 180, "total_efficiency_1e-9_per_cm_per_sr": 930, "lines": [{"frequency_cm-1": 72, "symmetry": "A″", "area_percent_of_strongest": 1, "kinetic_energy_and_motion": "O 94%"}, {"frequency_cm-1": 81, "symmetry": "A″", "area_percent_of_strongest": 11, "kinetic_energy_and_motion": "As 60%, O 21%"}, {"frequency_cm-1": 92, "symmetry": "A′", "area_percent_of_strongest": 18, "kinetic_energy_and_motion": "As 64%, O 18%"}, {"frequency_cm-1": 146, "symmetry": "A′", "area_percent_of_strongest": 6, "kinetic_energy_and_motion": "Zn 65%, As 20%"}, {"frequency_cm-1": 189, "symmetry": "A″", "area_percent_of_strongest": 13, "kinetic_energy_and_motion": "O 72%, Zn 17%"}, {"frequency_cm-1": 189, "symmetry": "A′", "area_percent_of_strongest": 22, "kinetic_energy_and_motion": "As 63%"}, {"frequency_cm-1": 192, "symmetry": "A″", "area_percent_of_strongest": 6, "kinetic_energy_and_motion": "O 64%, Zn 19%"}, {"frequency_cm-1": 203, "symmetry": "A′", "area_percent_of_strongest": 7, "kinetic_energy_and_motion": "Zn 56%, As 28%, O 16%"}, {"frequency_cm-1": 227, "symmetry": "A″", "area_percent_of_strongest": 23, "kinetic_energy_and_motion": "O 43%, As 34%"}, {"frequency_cm-1": 248, "symmetry": "A′", "area_percent_of_strongest": 8, "kinetic_energy_and_motion": "O 35%, As 29%, Ti 26%"}, {"frequency_cm-1": 284, "symmetry": "A′", "area_percent_of_strongest": 19, "kinetic_energy_and_motion": "O 85%"}, {"frequency_cm-1": 301, "symmetry": "A″", "area_percent_of_strongest": 7, "kinetic_energy_and_motion": "O 71%, Zn 16%"}, {"frequency_cm-1": 316, "symmetry": "A′", "area_percent_of_strongest": 18, "kinetic_energy_and_motion": "O 82%"}, {"frequency_cm-1": 348, "symmetry": "A″", "area_percent_of_strongest": 8, "kinetic_energy_and_motion": "O 92%"}, {"frequency_cm-1": 361, "symmetry": "A′", "area_percent_of_strongest": 45, "kinetic_energy_and_motion": "Ti 53%, As 25%, O 19%"}, {"frequency_cm-1": 439, "symmetry": "A′", "area_percent_of_strongest": 32, "kinetic_energy_and_motion": "O 74%"}, {"frequency_cm-1": 450, "symmetry": "A″", "area_percent_of_strongest": 8, "kinetic_energy_and_motion": "O 75%"}, {"frequency_cm-1": 489, "symmetry": "A′", "area_percent_of_strongest": 26, "kinetic_energy_and_motion": "O 77%; stretches Ti–O"}, {"frequency_cm-1": 489, "symmetry": "A″", "area_percent_of_strongest": 15, "kinetic_energy_and_motion": "O 76%, As 18%; stretches As–O"}, {"frequency_cm-1": 506, "symmetry": "A′", "area_percent_of_strongest": 46, "kinetic_energy_and_motion": "O 73%, As 16%; stretches As–O and Ti–O"}, {"frequency_cm-1": 514, "symmetry": "A′", "area_percent_of_strongest": 44, "kinetic_energy_and_motion": "O 81%; stretches Ti–O and As–O"}, {"frequency_cm-1": 564, "symmetry": "A″", "area_percent_of_strongest": 6, "kinetic_energy_and_motion": "O 74%, Ti 24%; stretches Ti–O"}, {"frequency_cm-1": 615, "symmetry": "A′", "area_percent_of_strongest": 11, "kinetic_energy_and_motion": "O 82%, As 16%"}, {"frequency_cm-1": 628, "symmetry": "A′", "area_percent_of_strongest": 7, "kinetic_energy_and_motion": "O 90%; stretches As–O"}, {"frequency_cm-1": 628, "symmetry": "A″", "area_percent_of_strongest": 3, "kinetic_energy_and_motion": "O 90%; stretches As–O"}, {"frequency_cm-1": 766, "symmetry": "A′", "area_percent_of_strongest": 5, "kinetic_energy_and_motion": "O 94%; stretches As–O and Ti–O"}, {"frequency_cm-1": 809, "symmetry": "A′", "area_percent_of_strongest": 100, "kinetic_energy_and_motion": "O 97%; stretches As–O"}], "optical_modes_by_where_symmetry_allows_them": {"Raman and infrared": "16A′ + 11A″"}, "mean_electronic_permittivity": 4.24}, "ground_state": {"method": "r²SCAN", "program": "dft", "energy_above_hull_meV_per_atom": 76, "magnetic_order": "none"}, "notes_on_the_results": {"notes": ["In the vibration at 809 cm⁻¹, with the largest move of an atom taken as 0.1 Å, the first-order changes of length include −0.04 to +0.09 Å for As–O (1.80 to 1.82 Å long, and changing most at 1.82), +0.03 to +0.06 Å for Ti–O (1.85 to 2.15 Å long, and changing most at 2.04) and −0.10 to −0.01 Å for Zn–O (1.92 to 2.08 Å long, and changing most at 1.93).", "For the three strongest lines, the sites with at least 15% of the kinetic energy are: O4 (53%) and O2 (30%) in the A′ line at 809 cm⁻¹; O3 (41%) and O4 (18%) in the A′ line at 506 cm⁻¹; Ti (53%) and As2 (23%) in the A′ line at 361 cm⁻¹. An element's sites are numbered in the structure's order.", "The remaining notes are on the crystal's structure and ground state.", "The crystal's relaxation began in space group P1 with 10 atoms in the primitive cell, and ended within 0.03 Å of the higher symmetry of space group Cm."]}, "run_times": {"this_property": ["r²SCAN DFPT Γ-point phonons, permittivity and Born charges with their ground state (10 atoms, 4×4×4 k-mesh, further k-points of its own for the field's response): 38 s on 16 vCPUs (Intel Xeon).", "r²SCAN DFPT Raman tensors and χ⁽²⁾ with their ground state (10 atoms, 3×3×3 k-mesh, 100-point k-mesh for the density and further k-points of its own for the field's response): 4.0 min on 16 vCPUs (Intel Xeon).", "Together these used 74 vCPU-minutes."]}}